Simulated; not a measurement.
{"formula": "PbS", "space_group": "Fm-3m", "property": "surface energy and band edges", "of": {"face": "(2 1 0)", "termination": "half a plane of PbS, with PbS at 1.33 Å beneath it as cut"}, "method": {"name": "r²SCAN+rVV10 on a slab, with HSE06 for the band edges that are marked so", "program": "dft", "known_error": "In our tests on ten faces, ionisation energies were on average 0.4 eV off in HSE06 and 0.8 in r²SCAN, and up to 1.1 and 1.7 too low (MgO), and seven faces' affinities 0.3 and 0.4 eV off on average, and up to 0.9 and 1.2; the surface energy is untested."}, "notes": ["The cut leaves half of one plane on each side, and a face that ends in a whole plane can have very different values.", "The cut breaks 15.2 Pb–S (2.97 Å) bonds per nm², for the two new faces together.", "The slab is bare and stoichiometric. A learned potential (PET-OMat) chose its cut and starting positions, from which r²SCAN+rVV10 relaxed it, with its middle held. A reconstruction may have been missed.", "The remaining notes are on the crystal's structure and ground state.", "The ground state's two gaps alone don't show whether spin–orbit coupling has inverted the bands.", "Without spin–orbit coupling, the gap in r²SCAN+rVV10 of a compound of Pb, Bi or Po can be far wider than the real one, as it is in PbTe and Bi₂Te₃.", "With spin–orbit coupling a gap in r²SCAN+rVV10 is usually too narrow, unless the bands are inverted, so it needn't be nearer the real one than the gap without."], "caution": "Some of these results are doubtful; see the notes after them.", "structure": {"cell": {"a": 5.941}, "sites": [["Pb", "4a", 0, 0, 0], ["S", "4b", 0.5, 0.5, 0.5]], "relaxed_in": "r²SCAN+rVV10", "starting_structure": "a calculated one from the Materials Project", "slab": {"atoms": 64, "thickness_A": 21.3, "surface_cell": {"a": 5.94, "b": 13.29, "gamma": 90.0}}}, "values": {"surface_energy_J_per_m2": 0.5, "ionisation_energy_eV": 4.36, "electron_affinity_eV": 3.77, "ionisation_energy_hse06_eV": 4.43, "electron_affinity_hse06_eV": 3.63, "gap_at_face_eV": 0.58, "tensile_surface_stress_averaged_over_directions_N_per_m": 0.2, "outer_atoms_move_out_from_slab_middle_A": {"Pb": -0.14, "S": -0.2}}, "measured": ["Measured on PbS (Fm-3m): electron affinity 4.6 eV (300 K).", "Measured on PbS (Fm-3m): ionisation energy 5 eV (photoemission threshold)."], "ground_state": {"method": "r²SCAN+rVV10", "program": "dft", "energy_above_hull_meV_per_atom": 0, "magnetic_order": "none"}, "notes_on_the_results": {"notes": ["The values leave out spin–orbit coupling, which takes the crystal's gap from 0.58 to 0.10 eV, and can move both band edges. If it inverts the bands, the real face may have states that cross the gap.", "Another cut of this face gives 0.45 J/m².", "The remaining notes are on the crystal's structure and ground state.", "The crystal's relaxation began in space group Pnma with 8 atoms in the primitive cell, and ended within 0.03 Å of the higher symmetry of space group Fm-3m."]}, "run_times": {"this_property": ["The learned potential PET-OMat, first guess at the structure, which DFT may not use (2 atoms): 4 s on 4 vCPUs (AMD EPYC).", "The learned potential PET-OMat, screening and relaxations of candidate slabs, 3 runs (at most 128 atoms): from 28 s (1 face) to 49 s (7 faces) on 16 vCPUs (AMD EPYC), summing to 2.0 min.", "r²SCAN+rVV10 relaxation in a fixed cell (10 atoms, 36 k-points, cell with vacuum, 5 steps): 24 s on 4 vCPUs (Intel Xeon).", "r²SCAN+rVV10 relaxation in a fixed cell, 7 runs (cell with vacuum): from 13 s (14 atoms, 36 k-points, 5 steps) to 68 s (64 atoms, 8 k-points, 6 steps) on 16 vCPUs (Intel Xeon), summing to 4.2 min.", "r²SCAN+rVV10 single point, 9 runs: from 7 s (2 atoms, 588 k-points) to 23 s (20 atoms, 12 k-points, cell with vacuum) on 4 vCPUs (Intel Xeon), summing to 2.1 min.", "r²SCAN+rVV10 single point, 7 runs (cell with vacuum): from 15 s (24 atoms, 25 k-points) to 76 s (48 atoms, 15 k-points) on 16 vCPUs (Intel Xeon), summing to 3.9 min.", "r²SCAN+rVV10 single point with band energies, 4 runs (cell with vacuum): from 13 s (14 atoms, 49 k-points, bands at 23 k-points) to 1.8 min (64 atoms, 15 k-points, bands at 18 k-points) on 16 vCPUs (Intel Xeon), summing to 4.1 min.", "r²SCAN+rVV10 single point with band energies (2 atoms, 7×7×7 k-mesh, bands at 1 k-point): 4 s on 4 vCPUs (Intel Xeon).", "HSE06 single point with band energies (2 atoms, 7×7×7 k-mesh, bands at 1 k-point): 11 s on 16 vCPUs (AMD EPYC).", "HSE06 single point, 4 runs (cell with vacuum): from 12 s (10 atoms, 16 k-points) to 4.1 min (48 atoms, 6 k-points) on 16 vCPUs (Intel Xeon), summing to 6.9 min.", "Together these used 5.8 vCPU-hours.", "These runs were for 4 cuts of its faces together."]}}